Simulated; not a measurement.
{"title": "First ligand exchange, on hydroxylated monoclinic HfO₂(001), with 7.6 bridging OH per nm²: Zr(NMe₂)₄ binds at O–H and loses NMe₂ as HNMe₂", "sort": "first ligand exchange", "process": "Steps of this sort occur in a precursor's half-cycle of atomic layer deposition. These molecules and this surface are one of many combinations that were calculated for comparison, and need not be a working process.", "equation": "O–H* + Zr(NMe₂)₄ → O–Zr(NMe₂)₃* + HNMe₂", "notation": "A star marks what is bound to the surface. NMe₂ is dimethylamido.", "surface": "hydroxylated monoclinic HfO₂(001), with 7.6 bridging OH per nm²", "molecules": ["Zr(NMe₂)₄, tetrakis(dimethylamido)zirconium (TDMAZ)", "HNMe₂, dimethylamine"], "series": [{"series": "on several surfaces: Zr(NMe₂)₄ binds at X–H and loses NMe₂ as HNMe₂", "what_changes": "the surface", "here": "hydroxylated monoclinic HfO₂(001), with 7.6 bridging OH per nm²"}, {"series": "on hydroxylated monoclinic HfO₂(001), with 7.6 bridging OH per nm²: M(NMe₂)₄ binds at O–H and loses NMe₂ as HNMe₂", "what_changes": "the central atom M", "here": "Zr"}, {"series": "on hydroxylated monoclinic HfO₂(001), with 7.6 bridging OH per nm²: ZrL₄ binds at O–H and loses L as HL", "what_changes": "the ligand L", "here": "NMe₂"}, {"series": "on hydroxylated monoclinic HfO₂(001), with 7.6 bridging OH per nm²: a precursor of Zr binds at O–H and loses NMe₂ as HNMe₂", "what_changes": "the rest of the precursor", "here": "Zr(NMe₂)₄"}, {"series": "on hydroxylated monoclinic HfO₂(001), with 7.6 bridging OH per nm²: Zr(NMe₂)₄ loses one NMe₂ after another, the first as it arrives from the gas", "what_changes": "the number of ligands already lost", "here": 0}], "method": {"slab": "The slab was cut from the bulk crystal, with 4 trilayers, of which the lowest is held. Water was split on it, at places that were sought with the learned potential PET-MAD and ranked in r²SCAN+rVV10. Its back has the same ending, which is held too. The cell has r²SCAN+rVV10's own lattice constants. For this record DFT relaxed all but the 36 held atoms of the slab's 120 (Hf₃₂H₁₆O₇₂), in a periodic cell of 10.18 by 10.37 Å at 90° (1.06 nm²) that is 32.5 Å high. Any DFT that went into making the slab beforehand, as for its lattice constants, was done in our DFT code, another plane-wave PAW code.", "dft": "Plane-wave PAW DFT in VASP 6.6.1, with a cutoff of 500 eV, the Γ point alone, Gaussian smearing of 0.01 eV and a dipole correction. Each gas is one molecule in a box, at the same cutoff. The PAW datasets are VASP's C_GW_new, H_GW, Hf_sv_GW, N_GW_new, O_GW_new and Zr_sv_GW, whose projectors are applied in real space on slabs. Structures were converged on r²SCAN+rVV10's own forces, to 0.03 eV/Å unless a doubt says otherwise, by our optimiser, in which a learned potential only chooses the next point. Each energy is then a single point from a fresh start, with its total moment held at a whole number. Where a closed shell on a slab had orbitals that polarise easily, or a narrow gap, a start with opposed moments was tried too, and a triplet if that won, if the gap was narrow or, in r²SCAN+rVV10, if one atom had filled and empty levels close together. A molecule with a small gap was tried at other total moments. Other methods began from r²SCAN+rVV10's moments, and on a slab kept an open shell's total. The lowest state is given, and that search can miss a lower one. The values in HSE06-D3(BJ), rev-vdW-DF2 and RPBE are such single points on r²SCAN+rVV10's structures, and not those methods' own minima or saddles. RPBE has no dispersion term, so can put a state that dispersion binds, as it does a large adsorbed molecule, far too high. Short launches in RPBE start each run, seed its spins, and print the charges of r²SCAN+rVV10's orbitals, which they then hold still. Their energies and forces, of which VASP can warn, aren't used.", "search": "Paths were searched with the potential PET-MAD (PET-MAD-S 1.6, learned from r²SCAN without spin), with D3(BJ) added. From 28 choices of reacting atoms it relaxed 286 poses with the bonds half made, tried to climb from 37 of them to saddles, and drove the bonds from 20 other starts, and found 26 paths, repeats included. The choices were of these sorts: at an OH bonded to two Hf, with that group's own hydrogen; at an OH bonded to two Hf, with the proton of a neighbour, an OH bonded to two Hf; at an O atom bonded to two Hf, with the proton of a neighbour, an OH bonded to two Hf; at an OH bonded to two Hf, with that group's own hydrogen, from a start that also touches an OH bonded to two Hf; at an OH bonded to two Hf, with that group's own hydrogen, from a start that also touches an O atom bonded to two Hf. A second learned potential made 188 further searches for saddles and relaxed 200 poses of the adsorbed gas. 9 of the lowest paths were then tried in DFT. The record gives one that runs downhill from the gas if there is one, and otherwise the lowest, preferring those without side reactions. A lower path, or another reaction altogether, may exist. Any barrier between the gas and the path's start wasn't searched for in DFT.", "zero_point_terms": "They are harmonic, from the vibrations of 20 atoms at and around the reacting bonds, with all the others held. Each is for r²SCAN+rVV10's own states, and needn't suit a method whose value is between others. None is given for a value whose free molecule isn't wholly among those atoms. DFT's are from central differences of 0.03 Å, which soften the turning of an X–H, so that a free H₂'s or HF's reads up to about 200i cm⁻¹. "}, "known_errors": ["This sort of step missed our check against measurements. Against 4 measured apparent activation energies, of silanes with silica's OH and of water with Al–CH₃, with zero-point terms added, r²SCAN+rVV10 was off by 0.27 eV on average (31% of their mean size), and too low in 2. On the same structures the error was 0.26 eV (30%) in HSE06-D3(BJ), 0.28 eV (33%) in rev-vdW-DF2, 0.48 eV (56%) in RPBE. Of 5 differences over 0.3 eV between those cases, r²SCAN+rVV10 had the right sign in 3, and was off by 0.45 eV (55%) on average. One reference was measured in supercritical CO₂, and one is our slope through two measured rates. No barrier of a metal precursor, or on a nitride, was checked. As a rough test of energies, one molecule's ligand exchanges in r²SCAN+rVV10 released this share of a whole cycle's measured heat, which includes the film's condensation: 72% for Al₂O₃. These checks, and any counts of repeated searches, are from calculations in our DFT code, another code. On our DFT code's structures for 81 cases, VASP's barriers and energies differed from that code's by a mean 0.016 eV in r²SCAN+rVV10 (1.4% of their mean size), by 0.009 eV or less in HSE06-D3(BJ) and RPBE (under 1%), and by 0.031 eV in rev-vdW-DF2 (3%). In the 38 quickest of 64 cases that were repeated whole, r²SCAN+rVV10's values differed by a median 0.013 eV (1%). But three of those searches ended with another path or site, and had values up to fourfold, or 1.5 eV, apart.", "In 97 random steps of this kind, searched with one potential, a second search with twice the tries found a path more than 0.1 eV lower, or one with no barrier, in 16, where barriers averaged 0.9 eV. Three slower ones hadn't ended, and neither search can find a mechanism that wasn't among its routes.", "In our DFT code, a finer k-mesh moved barriers and reaction energies by under 0.01 eV on average (under 1%), and by 0.17 eV at most.", "Energies are electronic ones, extrapolated to no smearing, with no zero-point, thermal or entropy terms and no spin–orbit coupling. They hold for this slab and coverage, and the slab's size wasn't varied for this case."], "doubts": ["Some of these results are doubtful; see the notes after them."], "reacting_bonds": {"site_and_mechanism": "at an O atom bonded to two Hf, with the proton of a neighbour, an OH bonded to two Hf", "bonds_to_form": ["H112–N132", "Zr121–O106"], "bonds_to_break": ["O104–H112"], "bonds_free_to_break_or_stay": ["Zr121–N132"]}, "outcome": "No barrier was found along this path. DFT followed it downhill to the reacted state. It starts 0.04 eV above the reactants apart, with the gas's nearest atom 2.4 Å from one of the surface's. That took a rough scan of the bonds' lengths out of a shallow minimum, which rose by no more than 0.01 eV. The gas can also stay whole, as the adsorbed complex, and the barrier from that is unknown. The path's largest rise is from the path's end to the products apart.", "values": [{"quantity": "barrier from the path's start to its end", "definition": "No saddle was found, in r²SCAN+rVV10. The other methods didn't test that.", "eV": {"r²SCAN+rVV10": 0.0}}, {"quantity": "largest rise", "definition": "Each method's own largest rise from one state to a later one, between the reactants and the products, among the states that it calculated, but for the adsorbed complex. In r²SCAN+rVV10 it's from the path's end to the products apart.", "eV": {"r²SCAN+rVV10": 0.59, "HSE06-D3(BJ)": 0.49, "rev-vdW-DF2": 0.47, "RPBE": 0.52}, "agreement": "The slab's 3 methods with dispersion span 0.12 eV, or 20% of r²SCAN+rVV10's value.", "zero_point_term_to_add_eV": {"r²SCAN+rVV10": -0.08}}, {"quantity": "adsorption energy", "definition": "The energy of the adsorbed complex less that of the reactants apart. It's negative where the gas binds, before it reacts. Only places near the reacting sites were searched.", "eV": {"r²SCAN+rVV10": -2.52, "HSE06-D3(BJ)": -2.6, "rev-vdW-DF2": -1.94, "RPBE": 1.54}, "agreement": "The slab's 3 methods with dispersion agree on the sign, and span 0.66 eV, or 26% of r²SCAN+rVV10's value. RPBE, without dispersion, has the opposite sign to r²SCAN+rVV10."}, {"quantity": "reaction energy", "definition": "The energy of the products apart less that of the reactants apart. It's negative where the step releases energy. The surface after was relaxed from this path's end, and may not be in its lowest form.", "eV": {"r²SCAN+rVV10": -2.38, "HSE06-D3(BJ)": -2.56, "rev-vdW-DF2": -2.02, "RPBE": 0.03}, "agreement": "The slab's 3 methods with dispersion agree on the sign, and span 0.54 eV, or 23% of r²SCAN+rVV10's value."}, {"quantity": "reaction energy to the lowest product found", "definition": "The same equation's energy, to the lowest product of a separate search over sites and conformers, which a learned potential proposed and DFT relaxed. No path to that product was calculated. This case's series take this value. Its route or site, before it relaxed: at an O atom bonded to two Hf, with the proton of a neighbour, an OH bonded to two Hf. In it O104 is bonded to Hf96, Hf100 and Zr121; O106 is bonded to Hf99, Hf94 and Zr121; Zr121 is bonded to N123, N150, O104, N141, O115 and O106.", "eV": {"r²SCAN+rVV10": -2.87, "HSE06-D3(BJ)": -3.03, "rev-vdW-DF2": -2.47, "RPBE": -0.43}, "agreement": "The slab's 3 methods with dispersion agree on the sign, and span 0.56 eV, or 20% of r²SCAN+rVV10's value. RPBE, without dispersion, has the same sign as r²SCAN+rVV10."}, {"quantity": "reaction energy before anything leaves", "definition": "The energy of the path's end less that of the reactants apart.", "eV": {"r²SCAN+rVV10": -2.97, "HSE06-D3(BJ)": -3.05, "rev-vdW-DF2": -2.49, "RPBE": 0.52}, "agreement": "The slab's 3 methods with dispersion agree on the sign, and span 0.56 eV, or 19% of r²SCAN+rVV10's value. RPBE, without dispersion, has the opposite sign to r²SCAN+rVV10."}, {"quantity": "desorption energy of what leaves", "definition": "The energy of the products apart less that of the path's end. It includes the surface's relaxation afterwards, and no barrier to it was searched for.", "eV": {"r²SCAN+rVV10": 0.59, "HSE06-D3(BJ)": 0.49, "rev-vdW-DF2": 0.47, "RPBE": -0.49}, "agreement": "The slab's 3 methods with dispersion agree on the sign, and span 0.12 eV, or 20% of r²SCAN+rVV10's value. RPBE, without dispersion, has the opposite sign to r²SCAN+rVV10.", "zero_point_term_to_add_eV": {"r²SCAN+rVV10": -0.08}}], "notes": ["HSE06-D3(BJ)'s exact exchange is on VASP's coarser grid (PRECFOCK = Fast). "], "states": {"about": "All of these are r²SCAN+rVV10's, unless a key names another method. An atom's number is its place in the cell, and a bonded neighbour is any atom within about 1.3 times the sum of the covalent radii, which at a saddle can be a mere contact. Energies count from the surface before the step, with any arriving gas far away. Stiff vibrations are the harmonic ones above 1300 cm⁻¹, of the atoms around the reacting bonds alone. A slab's gap and edges are those of the whole thin slab at its k-points, surface states and underside included, so they aren't the material's own. Where a molecule has no bound empty level, its LUMO is a state of its box. The dipole is the whole cell's, and is positive where its positive end is on top. Bader's charges are from VASP's smooth valence density, in basins that critic2 found, and in tests lay up to 0.23 e from those of our DFT code (about 6% of Si's, and 10% of H's). ", "in_order": [{"state": "the surface before the step", "is": "a minimum", "lengths_Å": {"O104–H112": 0.98}, "stiff_vibrations_per_cm": [3445], "bonded_neighbours_Å": {"O104": "H112 0.98, Hf100 2.15, Hf96 2.18", "O106": "Hf99 1.96, Hf94 2.02", "H112": "O104 0.98"}, "bader_charges_e": {"O104": -1.34, "O106": -1.24, "H112": 0.66}, "gap_eV": {"r²SCAN+rVV10": 4.8, "HSE06-D3(BJ)": 5.93}, "band_edges_from_the_vacuum_eV": {"r²SCAN+rVV10": {"highest_filled": -7.11, "lowest_empty": -2.31}, "HSE06-D3(BJ)": {"highest_filled": -7.85, "lowest_empty": -1.92}}, "dipole_e_Å": -0.01}, {"state": "the arriving gas", "is": "a molecule of ZrC₈H₂₄N₄", "lengths_Å": {"Zr121–N132": 2.06}, "bonded_neighbours_Å": {"Zr121": "N141 2.06, N123 2.06, N150 2.06, N132 2.06", "N132": "C131 1.44, C133 1.45, Zr121 2.06"}, "bader_charges_e": {"Zr121": 2.34, "N132": -1.32}, "homo_lumo_gap_eV": {"r²SCAN+rVV10": 4.11, "HSE06-D3(BJ)": 4.74}}, {"state": "the adsorbed complex", "is": "a minimum off the path, the lowest that was found with the gas whole, which may lie at another site", "energy_eV": -2.52, "lengths_Å": {"Zr121–N132": 2.06, "Zr121–O108": 2.19, "N141–Hf97": 2.36}, "bonded_neighbours_Å": {"Hf97": "O91 2.04, O102 2.09, O108 2.10, O85 2.13, O113 2.23, O84 2.27, N141 2.36", "O108": "Hf97 2.10, Hf95 2.10, Zr121 2.19", "Zr121": "N132 2.06, N123 2.07, N141 2.32, N150 2.39, O108 2.19, O113 2.42", "N132": "C131 1.45, C133 1.45, Zr121 2.06", "N141": "C142 1.47, C140 1.47, Zr121 2.32, Hf97 2.36"}, "bader_charges_e": {"Hf97": 2.63, "O108": -1.32, "Zr121": 2.47, "N132": -1.27, "N141": -1.3, "sum over the atoms from the gas": 0.13}, "gap_eV": {"r²SCAN+rVV10": 3.21, "HSE06-D3(BJ)": 4.21}, "dipole_e_Å": 0.38, "other_bonds_since_the_reactants": "Hf97–N141, Hf98–N150, O108–Zr121 and O113–Zr121 formed"}, {"state": "the path's start", "is": "no minimum, but the point from which DFT's free relaxation began, as the potential's search placed it", "energy_eV": 0.04, "lengths_Å": {"H112–N132": 4.36, "Zr121–O106": 4.63, "O104–H112": 0.98, "Zr121–N132": 2.06}}, {"state": "the path's end", "is": "a minimum", "energy_eV": -2.97, "lengths_Å": {"H112–N132": 1.04, "Zr121–O106": 2.15, "O104–H112": 1.68, "Zr121–N132": 2.38}, "bonded_neighbours_Å": {"O104": "Hf96 1.99, Hf100 2.02", "O106": "Hf99 2.07, Hf94 2.08, Zr121 2.15", "H112": "N132 1.04", "Zr121": "N123 2.08, N150 2.11, N141 2.23, N132 2.38, O106 2.15, O115 2.37", "N132": "H112 1.04, C131 1.47, C133 1.47, Zr121 2.38"}, "bader_charges_e": {"O104": -1.28, "O106": -1.31, "H112": 0.53, "Zr121": 2.5, "N132": -1.28}, "gap_eV": {"r²SCAN+rVV10": 3.45, "HSE06-D3(BJ)": 4.41}, "dipole_e_Å": 0.58, "other_bonds_since_the_reactants": "Hf99–N141 and O115–Zr121 formed"}, {"state": "the surface after the step", "is": "a minimum", "lengths_Å": {"Zr121–O106": 2.14}, "bonded_neighbours_Å": {"O104": "Hf100 2.13, Hf96 2.14, Zr121 2.18", "O106": "Hf94 2.05, Hf99 2.05, Zr121 2.14", "Zr121": "N150 2.08, N123 2.09, N141 2.36, O106 2.14, O104 2.18, O115 2.26, C151 2.81"}, "bader_charges_e": {"O104": -1.35, "O106": -1.29, "Zr121": 2.5}, "gap_eV": {"r²SCAN+rVV10": 3.21, "HSE06-D3(BJ)": 4.17}, "band_edges_from_the_vacuum_eV": {"r²SCAN+rVV10": {"highest_filled": -5.08, "lowest_empty": -1.87}, "HSE06-D3(BJ)": {"highest_filled": -5.68, "lowest_empty": -1.51}}, "dipole_e_Å": 0.25, "other_bonds_since_the_reactants": "Hf99–N141, O104–Zr121 and O115–Zr121 formed"}, {"state": "the leaving gas", "is": "a molecule of C₂H₇N", "lengths_Å": {"H112–N132": 1.01}, "bonded_neighbours_Å": {"H112": "N132 1.01", "N132": "H112 1.01, C133 1.45, C131 1.45"}, "bader_charges_e": {"H112": 0.39, "N132": -1.14}, "homo_lumo_gap_eV": {"r²SCAN+rVV10": 5.13, "HSE06-D3(BJ)": 5.61}}]}, "structures": {"about": "Positions in Å of the reacting groups and the atoms that hold them, with the vacuum along +z. The slab is periodic in its plane, so two bonded atoms may be printed a cell apart. The minima and saddles are r²SCAN+rVV10's.", "the path's start": "Hf94 1.66 7.95 15.54; Hf96 1.67 2.76 15.54; Hf99 3.72 5.40 15.80; Hf100 -1.35 5.40 15.79; O104 0.46 4.39 16.33; O106 2.36 6.48 16.72; H112 1.09 5.00 16.78; O115 2.89 3.84 16.99; Zr121 2.12 5.52 21.25; C122 0.59 7.56 22.91; N123 1.15 7.32 21.59; C124 1.18 8.55 20.81; H125 1.15 8.35 23.45; H126 -0.46 7.87 22.88; H127 0.65 6.65 23.52; H128 0.23 9.09 20.92; H129 1.34 8.35 19.74; H130 1.98 9.24 21.14; C131 1.20 2.51 20.76; N132 0.88 3.90 21.00; C133 -0.46 4.04 21.55; H134 0.38 1.99 20.23; H135 2.11 2.40 20.16; H136 1.34 1.95 21.71; H137 -0.68 5.09 21.76; H138 -0.57 3.47 22.49; H139 -1.23 3.68 20.86; C140 4.56 7.00 20.31; N141 3.97 5.67 20.28; C142 4.93 4.64 20.64; H143 4.65 7.43 21.32; H144 3.97 7.71 19.71; H145 5.58 6.99 19.91; H146 4.47 3.65 20.58; H147 5.80 4.64 19.98; H148 5.31 4.76 21.67; C149 2.98 3.70 23.68; N150 2.83 5.01 23.11; C151 3.58 6.01 23.85; H152 2.40 2.97 23.12; H153 4.03 3.36 23.68; H154 2.64 3.67 24.73; H155 3.41 7.01 23.45; H156 3.28 6.03 24.91; H157 4.67 5.82 23.82", "the path's end": "Hf94 1.65 7.95 15.49; Hf96 1.58 2.87 15.53; Hf99 3.80 5.47 15.93; Hf100 -1.30 5.35 15.72; O104 0.36 4.30 16.19; O106 2.24 6.48 16.83; H112 0.21 4.37 17.86; O115 2.81 3.96 17.24; Zr121 2.40 5.67 18.83; C122 2.36 8.15 20.78; N123 1.74 7.46 19.67; C124 0.56 8.17 19.21; H125 2.71 9.15 20.49; H126 1.65 8.28 21.62; H127 3.22 7.59 21.16; H128 -0.25 8.16 19.97; H129 0.16 7.71 18.30; H130 0.77 9.22 18.98; C131 0.51 3.03 19.34; N132 0.37 4.42 18.89; C133 -0.77 5.07 19.56; H134 -0.42 2.47 19.14; H135 1.33 2.54 18.82; H136 0.70 3.00 20.41; H137 -1.06 5.97 19.02; H138 -0.49 5.34 20.58; H139 -1.63 4.40 19.58; C140 4.96 7.21 18.53; N141 4.53 5.85 18.17; C142 5.48 4.94 18.81; H143 6.03 7.33 18.33; H144 4.82 7.41 19.61; H145 4.42 7.96 17.95; H146 5.27 3.90 18.56; H147 6.50 5.16 18.49; H148 5.44 5.04 19.90; C149 3.55 3.28 20.68; N150 2.88 4.56 20.55; C151 2.33 4.94 21.84; H152 3.85 2.88 19.71; H153 4.45 3.34 21.31; H154 2.88 2.54 21.15; H155 1.75 5.86 21.77; H156 1.66 4.15 22.23; H157 3.11 5.08 22.60"}, "notes_on_the_results": {"doubts": ["In the adsorbed complex the molecule comes within 2.2 Å of its periodic image, so the values are those of a crowded layer."]}, "run_times": ["search for the step's paths with the learned potential PET-MAD and D3(BJ) (157 atoms): 7,680 s on 16 vCPUs (Intel Xeon).", "first guesses at the step's saddles with the learned potential PET-MAD and D3(BJ) (157 atoms): 1,068 s on 16 vCPUs (AMD EPYC).", "searches for saddles and their ends with a learned potential, and not DFT, 3 runs (157 atoms): 36 to 284 s each on one shared H100.", "turning groups about their bonds, with no energies: 3 s on 4 vCPUs (Intel Xeon).", "relaxations with a learned potential, and not DFT, 2 runs (147 to 157 atoms): 46 to 66 s each on one shared H100.", "checks of the proposed structures with the learned potential PET-MAD and D3(BJ), 2 runs (157 atoms): 116 to 556 s each on 8 vCPUs (AMD EPYC, Intel Xeon).", "r²SCAN+rVV10 relaxation in VASP, with the learned potential PET-MAD choosing the steps, 10 runs (120 to 157 atoms): 625 to 1,864 s each on 32 vCPUs (AMD EPYC, Intel Xeon).", "r²SCAN+rVV10 single point in VASP, after a rough start in RPBE, 12 runs (120 to 157 atoms): 335 to 1,878 s each on 32 vCPUs (AMD EPYC, Intel Xeon).", "r²SCAN+rVV10 relaxation of a molecule in VASP, with the learned potential PET-MAD choosing the steps, 5 runs (10 to 37 atoms): 180 to 2,832 s each on 8 vCPUs (AMD EPYC, Intel Xeon).", "r²SCAN+rVV10 single point of a molecule in VASP, after a rough start in RPBE, 3 runs (10 to 37 atoms): 152 to 301 s each on 8 vCPUs (AMD EPYC, Intel Xeon).", "r²SCAN+rVV10 search for saddles and their ends in VASP, with the learned potential PET-MAD choosing the steps (157 atoms): 39,264 s on 32 vCPUs (AMD EPYC).", "search for the lowest product with the learned potential PET-MAD and D3(BJ) (157 atoms): 1,251 s on 16 vCPUs (AMD EPYC).", "relaxations with the learned potential PET-MAD and D3(BJ) (147 atoms): 422 s on 16 vCPUs (AMD EPYC).", "rev-vdW-DF2 single point in VASP, after a rough start in RPBE, 5 runs (120 to 157 atoms): 345 to 1,709 s each on 16 vCPUs (AMD EPYC, Intel Xeon).", "RPBE single point in VASP, after a rough start in RPBE, 5 runs (120 to 157 atoms): 251 to 1,125 s each on 16 vCPUs (AMD EPYC).", "HSE06-D3(BJ) single point in VASP, after a rough start in RPBE, 5 runs (120 to 157 atoms): 1,222 to 5,374 s each on 32 vCPUs (AMD EPYC, Intel Xeon).", "rev-vdW-DF2 single point of a molecule in VASP, after a rough start in RPBE, 2 runs (10 to 37 atoms): 66 to 6,648 s each on 8 vCPUs (AMD EPYC).", "RPBE single point of a molecule in VASP, after a rough start in RPBE, 2 runs (10 to 37 atoms): 33 to 1,437 s each on 8 vCPUs (AMD EPYC).", "HSE06-D3(BJ) single point of a molecule in VASP, after a rough start in RPBE, 2 runs (10 to 37 atoms): 47 to 253 s each on 8 vCPUs (AMD EPYC).", "r²SCAN+rVV10 force constants by finite differences in VASP, 4 runs (120 to 157 atoms): 8,185 to 13,839 s each on 32 vCPUs (AMD EPYC, Intel Xeon).", "r²SCAN+rVV10 force constants by finite differences in VASP, 2 runs (10 to 37 atoms): 1,930 to 15,279 s each on 8 vCPUs (AMD EPYC)."]}